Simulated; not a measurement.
{"property": "adsorption energy", "adsorbate": "ZnEt2", "adsorbate_name": "diethylzinc", "adsorbate_formula": "C4H10Zn", "surface": "bare TiN(100)", "series": ["Adsorption of ZnEt2 on the bare (100) faces of cubic nitrides and carbides, changing the compound", "Adsorption of ZnEt2 on the metals, nitrides and oxides that meet in selective deposition, changing the surface"], "definition": "The energy of the slab with one adsorbate, less those of the relaxed clean slab and the free adsorbate, so that a negative one means binding. It has no zero-point, thermal or spin–orbit term.", "method": "Plane-wave PAW DFT, with a dipole correction and Gaussian smearing of 0.2 eV, extrapolated to none. r²SCAN+rVV10 relaxed the slabs at a cutoff of 570 eV with a shifted 2×2 mesh, and their energies are single points with a shifted 3×3 mesh. rev-vdW-DF2 and vdW-DF2 each relaxed the lowest structure and its references again, with no search of its own (so a looser form may be lower in it) and with the slab scaled to its own lattice, at 510 eV (570 for vdW-DF2). The free adsorbate is in a box, at Γ with 0.01 eV of smearing, relaxed from a conformer that the learned potential OrbMol chose. The DFT code's cutoffs are the middle of a smooth edge, and its single points have its search for lower electronic states. The slab's runs have no spin.", "slab": "The slab was cut from the bulk crystal, with 4 atomic layers. The lowest 2 are held at the bulk's places. Its pattern was then repeated in a wider cell. Its cell has 80 Ti and 80 N, and one adsorbate on one side, which is 0.56 per nm².", "search": "The learned potential PET-MAD with D3 and another learned potential proposed poses from 240 starts and 48 further moves. DFT took a few steps in 10 trials, and went on to relax 5. The search was for the whole molecule, and didn't look for its reactions, whose products may lie much lower. Starts were put in contact, so a barrier may lie between the gas and a structure here.", "known_errors": "Against 5 measured energies of small molecules on RuO₂, IrO₂ and TiN, r²SCAN+rVV10 failed our check. It missed them by 0.47 eV on average (41% of their mean), mostly binding too strongly. The other methods' errors in the energies were 31% in rev-vdW-DF2, 17% in vdW-DF2 and 36% in RPBE. None of those adsorbates had Zn. Against the RPA on its own structures, on Cu, Ru, Mo and TiN, r²SCAN+rVV10 bound molecules more strongly by 0.42 eV on average (44%, in 38 cases), and atoms and radicals by 0.45 eV (12%, in 17). rev-vdW-DF2 did so by 21% and 13%. In 70 random cases, two searches that were at least as thorough as this one differed by over 0.05 eV in five (by up to 1.2 eV, or about 50%), and in a sixth only one of them found a minimum with the molecule whole. So a lower structure is missed in a few per cent or more. In 25 cases, 1.3 to 2 times the area moved the energy by 0.02 eV on average (1%), and 0.19 at most. On ten metallic faces two more held layers moved CO's and O's energies by 0.06 eV on average (2%), and by 0.13 at most. ", "adsorption_energy_eV": {"r²SCAN+rVV10": -1.28, "rev-vdW-DF2": -0.93, "vdW-DF2": -0.59}, "agreement": "The 3 functionals agree on the sign. They span 0.69 eV, or 54% of r²SCAN+rVV10's value.", "log10_of_the_desorption_rate_per_s": {"about": "Only an estimate, which takes the binding energy for the barrier. Its prefactor of 1e16 per second is assumed, and could be off by two or three powers of ten. Each 0.1 eV of error in the energy is about another, and r²SCAN+rVV10 mostly binds too strongly, so the true rate is probably higher, and may lie outside the range. A reaction may come first.", "150 °C": {"r²SCAN+rVV10": 1, "range_over_the_functionals": [1, 9]}, "300 °C": {"r²SCAN+rVV10": 5, "range_over_the_functionals": [5, 11]}}, "in_r²SCAN+rVV10": {"geometry": {"about": "A bond here is a distance within 0.4 Å of the sum of two covalent radii, or 0.3 Å with H.", "binding": "Its Zn is bonded to 1 N of the surface.", "bonds_to_the_surface": {"adsorbate Zn (which had bonds to 2 C) to surface N (which had bonds to 5 Ti)": {"ang": [2.07], "bond_index_ICOBI": [0.13]}}, "height_of_its_lowest_Zn_over_the_outermost_N_and_Ti_ang": 2.11, "its_most_changed_bonds_free_and_adsorbed_ang": {"Zn–C": [[1.93, 1.998], [1.93, 1.998]]}, "angles_free_and_adsorbed_deg": {"at its bonded Zn": [[179.8], [139.4]]}, "largest_move_in_the_slab_but_for_H_ang": {"Ti": 0.07}, "shortest_distance_to_its_periodic_images_ang": 7.54}, "parts_of_the_energy_eV": {"straining_the_slab": 0.12, "straining_the_adsorbate": 0.47, "joining_the_two_in_those_shapes": -1.87}, "rVV10's_term_within_the_whole_eV": -0.53, "bader_charges_e": {"net_on_the_adsorbate's_atoms": -0.18, "at_its_closest_bonds_before_and_after": {"adsorbate Zn (which had bonds to 2 C)": [0.78, 0.77], "surface N (which had bonds to 5 Ti)": [-1.78, -1.81]}}, "dipole_of_the_free_adsorbate_debye": 0.04, "work_function_clean_and_covered_eV": [2.79, 2.98], "other_relaxed_structures": [{"binding": "Its Zn is bonded to 2 Ti of the surface.", "closest_bonds": ["adsorbate Zn (which had bonds to 2 C) to surface Ti (which had 5 N among its neighbours), 2.69 Å", "adsorbate Zn (which had bonds to 2 C) to surface Ti (which had 5 N among its neighbours), 2.70 Å"], "energy_from_the_same_zero_eV": -1.24}, {"binding": "Its H is near enough to the surface's Ti for a long or partial bond.", "closest_bonds": ["adsorbate H (which had bonds to 1 C) to surface Ti (which had 5 N among its neighbours), 2.35 Å"], "energy_from_the_same_zero_eV": -0.79}], "structure": {"about": "In Å, from the slab's nearest atom, with z along the outward normal.", "cell_ang": [[13.359, 0.0, 0.0], [0.0, 13.359, 0.0], [0.0, 0.0, 30.0]], "adsorbate": ["Zn 0.01 0.02 2.07", "C 2.51 0.62 3.50", "C 1.80 -0.52 2.76", "H 3.43 0.30 3.99", "H 2.77 1.43 2.81", "H 1.87 1.05 4.27", "H 1.56 -1.33 3.46", "H 2.55 -1.01 2.11", "C -1.63 2.01 3.49", "C -1.75 0.67 2.76", "H -1.35 2.81 2.79", "H -2.56 2.31 3.98", "H -0.85 1.98 4.26", "H -2.04 -0.12 3.48", "H -2.64 0.72 2.11"], "nearest_atoms_of_the_slab": ["N 0.00 0.00 0.00", "Ti 2.02 -0.67 -0.05", "Ti -2.02 0.67 -0.05", "N 4.02 -1.34 0.04", "N -4.02 1.34 0.04", "N -1.33 2.68 0.03", "N 2.68 1.35 0.03", "N 1.33 -2.69 0.03", "N -2.68 -1.35 0.03", "Ti 0.69 2.06 -0.13", "Ti -0.69 -2.06 -0.12", "Ti 3.34 -3.35 -0.12", "Ti -4.68 -0.67 -0.12", "Ti 4.68 0.67 -0.12", "Ti -3.34 3.34 -0.12", "Ti -0.67 4.68 -0.12", "Ti 3.35 3.34 -0.12"]}}, "as_the_other_functionals_relaxed_it": {"rev-vdW-DF2": {"lattice_longer_by_percent": 0.1, "bond_from_its_Zn_to_N_ang": 2.13}, "vdW-DF2": {"lattice_longer_by_percent": 2.5, "binding": "Its H is near enough to the surface's Ti for a long or partial bond.", "distance_from_its_H_to_Ti_ang": 2.42}}, "orbital_levels_from_the_vacuum_eV": {"about": "An empty level within 1.2 eV of the vacuum is left out.", "r²SCAN+rVV10": {"free_adsorbate": {"highest_filled": -5.64}}}, "runs_below": "They are those on the slab with its adsorbate, and any that ran out of memory. The references' had like inputs, and are left out with their warnings. The first steps were stopped after six on purpose, which the DFT code can call a failure.", "run_times": ["run in the DFT code that needed more memory, 7 runs: 34 to 266 s each on 8 vCPUs (AMD EPYC).", "relaxations with a learned potential, and not DFT (175 atoms): 33 s on one shared H100.", "search for poses with the learned potential PET-MAD-S 1.6.0 and D3 (175 atoms): 1,952 s on 16 vCPUs (AMD EPYC).", "r²SCAN+rVV10 first steps from several poses in the DFT code, 3 runs (175 atoms): 1,008 to 2,077 s each on 16 vCPUs (AMD EPYC).", "r²SCAN+rVV10 relaxation, 2 runs (175 atoms): 434 to 1,889 s each on 16 vCPUs (AMD EPYC).", "r²SCAN+rVV10 single point, 3 runs (175 atoms): 427 to 851 s each on 32 vCPUs (Intel Xeon).", "rev-vdW-DF2 relaxation (175 atoms): 1,187 s on 16 vCPUs (Intel Xeon).", "rev-vdW-DF2 single point (175 atoms): 175 s on 32 vCPUs (Intel Xeon).", "vdW-DF2 relaxation (175 atoms): 1,515 s on 16 vCPUs (AMD EPYC).", "vdW-DF2 single point (175 atoms): 205 s on 32 vCPUs (AMD EPYC)."]}